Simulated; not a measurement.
{"formula": "BiMnO3", "space_group": "C2/c", "property": "relaxed structure and ground state", "method": {"name": "r²SCANh", "program": "dft", "in_general": "The crystal is relaxed with density functional theory in a plane-wave PAW code, using r²SCANh, a hybrid of r²SCAN with a tenth of exact exchange, with spin. DFT starts from a learned potential's guess (PET-MAD or PET-OMat) where that lies near the starting structure, and from the starting structure too where the guess goes far. A few collinear magnetic orders are tried wherever a moment survives, and the relaxation keeps the starting symmetry unless such an order lowers it. All this is at 0 K, for perfectly ordered crystals, without zero-point energy, spin–orbit coupling, a Hubbard U or long-range dispersion forces. Here r²SCAN relaxes each crystal first and searches its magnetic orders. r²SCANh then relaxes it again on a coarser k-mesh, and its energy is corrected to the usual mesh by the change that r²SCAN shows between the two. That leaves an error of about 2 meV per atom in an insulator, and up to 20 in a metal. Where both functionals give a crystal no moments and a gap of over 0.15 eV, and r²SCAN shows that the coarser mesh displaces its structure, that is corrected in the same way.", "caveats": ["Spin–orbit coupling, which is left out, may narrow or close this gap. In our tests on 266 insulators with bismuth, pooled over methods from PBE and r²SCAN to hybrids and G₀W₀, it took 0.45 eV off the gap in the median, and up to 1.7."]}, "values": {"volume_Å3_per_atom": 12.37, "density_g_per_cm3": 8.37, "formation_energy_eV_per_atom": -1.647, "band_gap_eV": 1.3, "least_direct_gap_eV": 1.34, "magnetic_order": "ferromagnetic", "net_spin_moment_μB_per_formula_unit": 4.0, "largest_atomic_spin_moment_μB": 3.36}, "structure": {"cell": {"a": 9.555, "b": 5.625, "c": 9.867, "beta": 111.04}, "sites": [["Bi", "8f", 0.1371, 0.217, 0.6256], ["Mn", "4c", 0.25, 0.25, 0], ["Mn", "4e", 0, 0.2085, 0.25], ["O", "8f", 0.1006, 0.1697, 0.081], ["O", "8f", 0.1452, 0.4254, 0.368], ["O", "8f", 0.1465, 0.0489, 0.8354]], "relaxed_in": "r²SCANh", "starting_structure": "a calculated one from the Materials Project", "before_relaxation": {"space_group": "C2/c", "cell": {"a": 9.709, "b": 5.7, "c": 10, "beta": 110.85}, "sites": [["Bi", "8f", 0.137, 0.2177, 0.6236], ["Mn", "4c", 0.25, 0.25, 0], ["Mn", "4e", 0, 0.213, 0.25], ["O", "8f", 0.096, 0.1747, 0.079], ["O", "8f", 0.1464, 0.4334, 0.3716], ["O", "8f", 0.1494, 0.0433, 0.8344]]}}, "notes_on_the_results": {"notes": ["Relaxed BiMnO₃: space group C2/c, 20 atoms in the primitive cell, 12.37 Å³ per atom, 8.37 g/cm³", "Neighbours: Bi has 6 O at 2.21 to 2.82 Å [2 more O at 3.02 to 3.11 Å]. Mn1 has 6 O (2 at 1.92, 2 at 1.93 and 2 at 2.26 Å) [MnO₆ octahedron, uneven bonds, angles 79 to 101°]. Mn2 has 6 O (2 at 1.90, 2 at 1.98 and 2 at 2.21 Å) [MnO₆ octahedron, uneven bonds, angles 79 to 100°]. O1 has 2 Mn at 1.92 and 2.21 Å and 2 Bi at 2.22 and 2.46 Å. O2 has 2 Mn at 1.90 and 2.26 Å and 2 Bi at 2.21 and 2.82 Å. O3 has 2 Mn at 1.93 and 1.98 Å (149° apart) and 2 Bi at 2.25 and 2.71 Å. The shortest Bi–Mn distance is 3.18 Å, Mn–Mn 3.77 Å and Bi–Bi 3.78 Å.", "Formation energy: −1.647 eV per atom, from rhombohedral Bi (space group R-3m), antiferromagnetic δ-Mn (space group Im-3m, not its usual form) and O₂ molecules.", "Magnetism: ferromagnetic, with a net moment of 4.00 μB per formula unit (μ₀M = 0.753 T). The pairs that O bridges at over 140° are Mn–O–Mn at 3.77 to 4.10 Å (149 to 161°). The moments within atomic spheres, whose radii are about 0.4 of each atom's shortest bond and so grow with it, are Mn1 3.36, Mn2 3.32, O1 0.04, O2 0.05 μB. r²SCAN searched the magnetic orders from ten collinear starts, and its best with opposed spins was then relaxed in r²SCANh too. In r²SCANh that lies 14.7 meV per Mn above parallel spins. In r²SCAN itself, the best order with opposed spins lies 55 meV per Mn above parallel spins.", "r²SCAN had relaxed the crystal to 12.19 Å³ per atom.", "The first relaxation, in r²SCAN, ended with no gap, so r²SCANh was also started from the starting structure. That start ended 5 meV per atom lower. The second one's result is given.", "Band gap (r²SCANh): 1.30 eV, indirect, from a point near k = (0, 0.33, 0) to a point near k = (0, 0.67, 0). Both edges belong to the majority spin. The least direct gap within one spin is 1.34 eV, at a point near k = (0, 0.33, 0). Spin–orbit coupling, which is left out, may narrow or close this gap. In our tests on 266 insulators with bismuth, pooled over methods from PBE and r²SCAN to hybrids and G₀W₀, it took 0.45 eV off the gap in the median, and up to 1.7. On this structure r²SCAN's gap is 0.28 eV, and its least direct gap within one spin is 0.33 eV. Here k is in the reciprocal axes of the conventional cell."]}, "run_times": {"this_calculation": ["r²SCAN single point, 4 runs (20 atoms, spin-polarised): from 13 s (24 k-points) to 27 s (32 k-points) on 4 vCPUs, summing to 87 s.", "r²SCAN single point, 42 runs (spin-polarised): from 5 s (20 atoms, 63 k-points, light settings) to 1.7 min (40 atoms, 200 k-points) on 16 vCPUs, summing to 17 min.", "r²SCAN relaxation, 6 runs (spin-polarised): from 21 s (20 atoms, 192 k-points, 5 steps) to 57 s (40 atoms, 48 k-points, 9 steps) on 16 vCPUs, summing to 3.6 min.", "r²SCAN+U single point, 16 runs (20 atoms, spin-polarised): from 11 s (24 k-points, light settings) to 29 s (32 k-points) on 4 vCPUs (Intel Xeon), summing to 5.1 min.", "r²SCAN+U single point, 25 runs (spin-polarised): from 5 s (20 atoms, 64 k-points, light settings) to 34 s (40 atoms, 80 k-points) on 16 vCPUs, summing to 6.9 min.", "r²SCAN+U search for the lowest filling of the orbitals, 4 runs (20 atoms, 15 k-points, spin-polarised, light settings): 16 s to 1.8 min each on 4 vCPUs (Intel Xeon), summing to 3.0 min.", "r²SCANh single point, 3 runs (20 atoms, spin-polarised): from 42 s (32 k-points) to 60 s (24 k-points) on 16 vCPUs, summing to 2.4 min.", "r²SCANh single point, 2 runs (40 atoms, spin-polarised): 35 s (12 k-points) and 70 s (16 k-points) on 32 vCPUs (AMD EPYC).", "PBEsol+U single point, 12 runs (spin-polarised): from 8 s (20 atoms, 15 k-points) to 59 s (40 atoms, 8 k-points) on 4 vCPUs (Intel Xeon), summing to 3.6 min.", "PBEsol+U search for the lowest filling of the orbitals, 4 runs (spin-polarised, light settings): from 26 s (20 atoms, 15 k-points) to 2.5 min (40 atoms, 8 k-points) on 4 vCPUs (Intel Xeon), summing to 5.3 min.", "r²SCANh single point, 2 runs (20 atoms, spin-polarised): 4.5 min (32 k-points) and 32 min (24 k-points) on 16 vCPUs (Intel Xeon).", "r²SCANh single point, 2 runs (40 atoms, spin-polarised): 6.5 min (16 k-points) and 7.4 min (12 k-points) on 32 vCPUs (AMD EPYC).", "r²SCANh relaxation, 2 runs (40 atoms, spin-polarised, 8 steps): 2.6 min (12 k-points) and 3.7 min (16 k-points) on 32 vCPUs (AMD EPYC).", "r²SCANh relaxation, 2 runs (20 atoms, spin-polarised, 7 steps): 1.9 min (24 k-points) and 3.5 min (32 k-points) on 16 vCPUs.", "r²SCAN single point with band energies, 3 runs (20 atoms, 360 k-points, spin-polarised): from 19 s (bands at 23 k-points) to 55 s (bands at 165 k-points) on 16 vCPUs (AMD EPYC), summing to 96 s.", "r²SCANh single point with band energies (20 atoms, 30 k-points, bands at 4 k-points, spin-polarised): 51 s on 16 vCPUs (AMD EPYC).", "Together these used 33 vCPU-hours."]}}